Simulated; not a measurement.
{"material": "Bi(0001) on ZrO₂(110) (polar orthorhombic hafnia structure)", "family": "metal films on oxides and halides", "design": {"metal": "Bi(0001)", "substrate": "o-ZrO2(110)"}, "interface": "Bi(0001) on ZrO₂(110) (polar orthorhombic hafnia structure)", "metal_structure": "α-arsenic", "model": "A clean film on a clean face, at 0 K. It is strained to a common cell with at least six of its atoms to a layer, and never to a smaller one or a multiple of that, even where the two lattices match, so it usually meets the face at many different sites. The work of adhesion is the work to part them, or twice the metal's surface energy if that is less. The contact angle follows from it by the Young–Dupré equation.", "method": "r²SCAN+rVV10 with PAW at 450 eV, in the DFT code. The learned potential PET-MAD searched for the face's reconstruction and the film's placing, and DFT relaxed the lowest that it found, with the ceramic's lower half held and the film's outer layers rigid. There is no dipole correction. Each material's crystal and surface energy, and an insulator's band edges, were calculated once beforehand, and aren't among this design's timed runs.", "check_against_measurements": {"summary": "The work of adhesion was compared with published wetting, mostly read at second hand (Harding 1970, Ogino 1973, Li 1992, Gladkikh 2015, and others). Nearly all is of liquid drops, whose works were divided by 0.78, the median ratio of the liquids' measured tensions to the calculated surface energies. On 46 pairs, changes were 0.73 J/m² off, against 0.84 for predicting none, but changes of substrate alone were no better than predicting none, and Fe, Co and Ni on silica came out about 1 J/m² too low. So the least change is supported only for a change of metal. A single contact angle, fitted to all pairs, does better, at 0.60. Pairs that reacted in the laboratory were left out, though some are allowed here, such as Ti on MgO. The angle was not scored, and the height and the barrier are unchecked. Three pairs that were found later, on Y₂O₃ and BaTiO₃, were missed by 0.4 to 0.6 J/m², and leave those figures nearly as they are. Only 16 of the listed crystals were compared, so the rest are unchecked, as are films of Sb, Bi and compounds.", "properties": {"work of adhesion": {"bar": "missed, with an error in a change of 0.73 J/m² where at most 0.45 was allowed, and 73% of signs right where 80% were needed", "least_change_taken_as_resolved": "0.8 J/m²"}}, "failed": {"a work of adhesion's change between two substrates": "an error in a change of 0.68 J/m², against a bar of 0.45 and 0.60 for predicting no change"}}, "warnings": ["To fit the cell, the film is strained by over 7% in one direction, far more than a thick film would hold. The work to part is that strained film's, while the metal's surface energy, which sets the contact angle and caps the work of adhesion, is the unstrained one.", "There is no spin–orbit coupling, which weakens the bonds of metallic bismuth, and lowers the conduction edge of a compound of lead or bismuth."], "work_of_adhesion_J_per_m2": 0.53, "work_to_part_J_per_m2": 0.53, "work_to_part_before_sides_relax_J_per_m2": 0.81, "work_to_part_by_PET_MAD_J_per_m2": 0.3, "given_back_as_sides_relax_J_per_m2": {"film": 0.14, "ceramic": 0.14}, "contact_angle_degrees": 46, "metal_surface_energy_J_per_m2": 0.31, "ceramic_surface_energy_mean_of_both_faces_J_per_m2": 1.87, "first_layer_above_highest_ceramic_atom_angstrom": 2.35, "first_layer_to_nearest_ceramic_atom": {"Bi–O": {"least_angstrom": 2.22, "mean_angstrom": 2.98, "film_atoms": 8, "film_atoms_near_the_least": 2, "near_means_within_angstrom": 0.35}, "Bi–Zr": {"least_angstrom": 3.22, "mean_angstrom": 3.41, "film_atoms": 8, "film_atoms_near_the_least": 6, "near_means_within_angstrom": 0.35}}, "in_the_top_angstrom_of_a_cell_of_the_bare_face": "4 O and 2 Zr", "area_angstrom2": 148.6, "film_principal_strains": [0.0957, -0.042], "angle_as_laid_between_film_shortest_in_plane_bond_and_face_shortest_repeat_degrees": 11.6, "k_mesh": [3, 2, 1], "electron_barrier_with_HSE06_edges_eV": 2.42, "ceramic_HSE06_gap_on_its_mesh_eV": 5.52, "barrier_range_over_the_middle_atoms_eV": 0.34, "barrier_definition": "The bulk's HSE06 conduction edge, lined up on the electrostatic potential at the slab's middle atoms, less the slab's r²SCAN+rVV10 Fermi level. The range is the span of those atoms' line-ups. That span is between single sites of a thin, relaxed slab, and isn't the mean's error. In 173 test designs the innermost atoms alone moved the mean by at most about 0.25 eV.", "bulk_HSE06_and_r2SCAN_edges_seconds_on_16_CPUs": 137, "crystals": ["ZrO₂ is indexed in Pca21, with a = 5.271 Å, b = 5.061 Å, c = 5.084 Å, as DFT relaxed it. It started from the Materials Project's entry mp-556605, which PET-MAD relaxed first.", "Bi is indexed in R-3m, with a = 4.521 Å, c = 12.034 Å, as DFT relaxed it. It started from the Crystallography Open Database's entry 9009658, which PET-MAD relaxed first."], "structure_relaxed_by_PET_MAD": {"cell_angstrom": [[-7.308, 5.084, 0.0], [-7.308, -15.253, 0.0], [0.0, 0.0, 32.749]], "elements": ["O", "O", "O", "O", "O", "O", "O", "O", "O", "O", "O", "O", "Zr", "Zr", "Zr", "Zr", "Zr", "Zr", "Zr", "Zr", "O", "O", "O", "O", "O", "O", "O", "O", "Zr", "Zr", "Zr", "Zr", "Zr", "Zr", "Zr", "Zr", "O", "O", "O", "O", "O", "O", "O", "O", "O", "O", "O", "O", "O", "O", "O", "O", "O", "O", "O", "O", "O", "O", "O", "O", "Zr", "Zr", "Zr", "Zr", "Zr", "Zr", "Zr", "Zr", "O", "O", "O", "O", "O", "O", "O", "O", "Zr", "Zr", "Zr", "Zr", "Zr", "Zr", "Zr", "Zr", "O", "O", "O", "O", "O", "O", "O", "O", "O", "O", "O", "O", "O", "O", "O", "O", "O", "O", "O", "O", "O", "O", "O", "O", "Zr", "Zr", "Zr", "Zr", "Zr", "Zr", "Zr", "Zr", "O", "O", "O", "O", "O", "O", "O", "O", "Zr", "Zr", "Zr", "Zr", "Zr", "Zr", "Zr", "Zr", "O", "O", "O", "O", "O", "O", "O", "O", "O", "O", "O", "O", "Bi", "Bi", "Bi", "Bi", "Bi", "Bi", "Bi", "Bi", "Bi", "Bi", "Bi", "Bi", "Bi", "Bi", "Bi", "Bi", "Bi", "Bi", "Bi", "Bi", "Bi", "Bi", "Bi", "Bi", "Bi", "Bi", "Bi", "Bi", "Bi", "Bi", "Bi", "Bi", "Bi", "Bi", "Bi", "Bi", "Bi", "Bi", "Bi", "Bi", "Bi", "Bi", "Bi", "Bi", "Bi", "Bi", "Bi", "Bi"], "positions_angstrom": [[-9.794, -8.962, 5.5], [-9.794, -3.877, 5.5], [-2.486, 1.207, 5.5], [-2.486, -3.877, 5.5], [-6.895, -11.821, 5.522], [-6.895, -6.737, 5.522], [-6.895, 3.432, 5.522], [-6.895, -1.652, 5.522], [-9.684, -6.33, 5.686], [-9.684, -1.245, 5.686], [-9.684, -11.414, 5.686], [-2.376, -1.245, 5.686], [-11.385, -10.152, 5.941], [-11.385, -5.068, 5.941], [-4.077, 0.016, 5.941], [-4.077, -5.068, 5.941], [-8.015, -10.244, 5.969], [-8.015, -5.159, 5.969], [-0.707, -0.075, 5.969], [-8.014, -0.075, 5.969], [-13.302, -9.323, 6.035], [-5.995, -9.323, 6.035], [-5.995, 0.846, 6.035], [-5.995, -4.239, 6.035], [-11.787, -6.889, 6.818], [-4.48, -6.889, 6.818], [-11.787, -11.974, 6.818], [-4.48, -1.805, 6.818], [-9.81, -7.635, 7.251], [-9.81, -2.55, 7.251], [-9.81, -12.719, 7.251], [-2.503, -2.55, 7.251], [-6.332, -12.688, 7.267], [-6.332, -7.603, 7.267], [-6.332, 2.565, 7.267], [-6.332, -2.519, 7.267], [-8.114, -8.898, 7.598], [-8.114, -3.813, 7.598], [-8.114, -13.982, 7.598], [-8.114, 1.271, 7.598], [-10.989, -9.427, 7.717], [-10.989, -4.342, 7.717], [-3.681, 0.742, 7.717], [-3.681, -4.342, 7.717], [-8.056, -6.336, 7.718], [-8.056, -1.252, 7.718], [-8.056, -11.421, 7.718], [-0.748, -1.252, 7.718], [-13.272, -8.905, 9.092], [-5.965, -8.905, 9.092], [-5.965, 1.264, 9.092], [-5.965, -3.821, 9.092], [-10.411, -6.914, 9.13], [-10.411, -1.83, 9.13], [-10.411, -11.998, 9.13], [-3.103, -1.83, 9.13], [-5.863, -11.44, 9.201], [-5.863, -6.356, 9.201], [-5.863, 3.813, 9.201], [-5.863, -1.271, 9.201], [-7.686, -10.147, 9.422], [-7.686, -5.062, 9.422], [-0.378, 0.022, 9.422], [-7.686, 0.022, 9.422], [-11.505, -10.186, 9.591], [-11.505, -5.102, 9.591], [-4.197, -0.018, 9.591], [-4.197, -5.102, 9.591], [-9.514, -9.458, 10.001], [-9.514, -4.374, 10.001], [-2.206, 0.711, 10.001], [-2.206, -4.374, 10.001], [-8.006, -6.905, 10.484], [-7.997, -1.818, 10.491], [-7.997, -12.001, 10.468], [-7.993, 3.264, 10.491], [-13.325, -7.629, 10.876], [-6.014, -7.631, 10.878], [-6.031, 2.524, 10.886], [-6.025, -2.562, 10.878], [-9.834, -7.61, 11.041], [-9.834, -2.526, 11.043], [-9.825, -12.705, 11.022], [-2.517, -2.541, 11.036], [-11.676, -8.915, 11.26], [-4.363, -8.909, 11.274], [-4.36, 1.268, 11.252], [-4.348, -3.809, 11.262], [-7.121, -14.521, 11.346], [-7.146, -9.429, 11.341], [-7.096, 0.72, 11.342], [-7.112, -4.358, 11.331], [-11.554, -6.377, 11.37], [-4.242, -6.366, 11.37], [-11.548, -11.444, 11.381], [-4.234, -1.271, 11.381], [-9.574, -8.882, 12.822], [-9.474, -3.798, 12.742], [-2.247, 1.275, 12.782], [-2.149, -3.804, 12.74], [-6.552, -11.946, 12.755], [-6.542, -6.88, 12.753], [-6.486, 3.303, 12.779], [-6.484, -1.788, 12.763], [-9.404, -6.359, 12.877], [-9.394, -1.276, 12.887], [-9.403, -11.44, 12.82], [-2.093, -1.277, 12.86], [-11.223, -10.18, 13.105], [-11.19, -5.058, 13.188], [-3.913, -0.02, 13.107], [-3.872, -5.068, 13.19], [-7.727, -10.161, 13.189], [-7.701, -5.084, 13.193], [-0.399, -0.037, 13.183], [-7.686, -0.025, 13.21], [-12.991, -9.425, 13.698], [-5.738, -9.452, 13.678], [-5.672, 0.757, 13.693], [-5.722, -4.351, 13.646], [-11.53, -6.841, 14.399], [-4.223, -6.813, 14.404], [-11.484, -11.868, 14.387], [-4.199, -1.678, 14.425], [-9.488, -7.614, 14.553], [-9.514, -2.61, 14.531], [-9.482, -12.733, 14.475], [-2.202, -2.623, 14.508], [-6.157, -12.698, 14.555], [-6.137, -7.629, 14.561], [-6.131, 2.564, 14.625], [-6.126, -2.55, 14.585], [-7.876, -8.859, 14.752], [-7.842, -3.783, 14.769], [-7.852, -13.949, 14.706], [-7.808, 1.31, 14.756], [-10.582, -9.33, 15.156], [-10.595, -4.252, 14.951], [-3.281, 0.851, 15.091], [-3.297, -4.227, 14.951], [-7.757, -6.409, 14.965], [-7.691, -1.318, 14.959], [-7.835, -11.49, 14.942], [-7.731, 3.786, 14.943], [-9.8, -6.081, 17.574], [-13.328, -3.441, 17.65], [-14.027, -7.925, 17.729], [-15.825, -12.408, 17.595], [-16.561, -16.859, 17.669], [-17.819, -5.303, 17.069], [-18.797, -9.937, 17.004], [-20.157, -14.296, 17.538], [-10.781, -3.741, 19.241], [-14.494, -1.106, 19.153], [-15.108, -5.461, 19.021], [-16.302, -9.752, 18.965], [-17.587, -14.448, 19.175], [-11.321, -8.262, 19.11], [-12.775, -12.498, 18.174], [-21.202, -11.91, 19.046], [-8.045, -3.491, 21.624], [-11.698, -0.949, 21.624], [-12.612, -5.398, 21.624], [-13.525, -9.846, 21.624], [-14.439, -14.295, 21.624], [-16.266, -2.856, 21.624], [-17.179, -7.304, 21.624], [-18.093, -11.753, 21.624], [-9.872, -5.61, 23.237], [-13.525, -3.067, 23.237], [-14.439, -7.516, 23.237], [-15.352, -11.965, 23.237], [-16.266, -16.414, 23.237], [-18.093, -4.974, 23.237], [-19.006, -9.423, 23.237], [-19.92, -13.872, 23.237], [-10.785, -3.279, 25.636], [-14.439, -0.737, 25.636], [-15.352, -5.186, 25.636], [-16.266, -9.635, 25.636], [-17.179, -14.083, 25.636], [-11.698, -7.728, 25.636], [-12.612, -12.177, 25.636], [-20.833, -11.541, 25.636], [-8.045, -3.491, 27.248], [-11.698, -0.949, 27.248], [-12.612, -5.398, 27.248], [-13.525, -9.846, 27.248], [-14.439, -14.295, 27.248], [-16.266, -2.856, 27.248], [-17.179, -7.304, 27.248], [-18.093, -11.753, 27.248]]}, "structure_relaxed_by_DFT": {"cell_angstrom": [[-7.308, 5.084, 0.0], [-7.308, -15.253, 0.0], [0.0, 0.0, 32.749]], "elements": ["O", "O", "O", "O", "O", "O", "O", "O", "O", "O", "O", "O", "Zr", "Zr", "Zr", "Zr", "Zr", "Zr", "Zr", "Zr", "O", "O", "O", "O", "O", "O", "O", "O", "Zr", "Zr", "Zr", "Zr", "Zr", "Zr", "Zr", "Zr", "O", "O", "O", "O", "O", "O", "O", "O", "O", "O", "O", "O", "O", "O", "O", "O", "O", "O", "O", "O", "O", "O", "O", "O", "Zr", "Zr", "Zr", "Zr", "Zr", "Zr", "Zr", "Zr", "O", "O", "O", "O", "O", "O", "O", "O", "Zr", "Zr", "Zr", "Zr", "Zr", "Zr", "Zr", "Zr", "O", "O", "O", "O", "O", "O", "O", "O", "O", "O", "O", "O", "O", "O", "O", "O", "O", "O", "O", "O", "O", "O", "O", "O", "Zr", "Zr", "Zr", "Zr", "Zr", "Zr", "Zr", "Zr", "O", "O", "O", "O", "O", "O", "O", "O", "Zr", "Zr", "Zr", "Zr", "Zr", "Zr", "Zr", "Zr", "O", "O", "O", "O", "O", "O", "O", "O", "O", "O", "O", "O", "Bi", "Bi", "Bi", "Bi", "Bi", "Bi", "Bi", "Bi", "Bi", "Bi", "Bi", "Bi", "Bi", "Bi", "Bi", "Bi", "Bi", "Bi", "Bi", "Bi", "Bi", "Bi", "Bi", "Bi", "Bi", "Bi", "Bi", "Bi", "Bi", "Bi", "Bi", "Bi", "Bi", "Bi", "Bi", "Bi", "Bi", "Bi", "Bi", "Bi", "Bi", "Bi", "Bi", "Bi", "Bi", "Bi", "Bi", "Bi"], "positions_angstrom": [[-9.794, -8.962, 5.5], [-9.794, -3.877, 5.5], [-2.486, 1.207, 5.5], [-2.486, -3.877, 5.5], [-6.895, -11.821, 5.522], [-6.895, -6.737, 5.522], [-6.895, 3.432, 5.522], [-6.895, -1.652, 5.522], [-9.684, -6.33, 5.686], [-9.684, -1.245, 5.686], [-9.684, -11.414, 5.686], [-2.376, -1.245, 5.686], [-11.385, -10.152, 5.941], [-11.385, -5.068, 5.941], [-4.077, 0.016, 5.941], [-4.077, -5.068, 5.941], [-8.015, -10.244, 5.969], [-8.015, -5.159, 5.969], [-0.707, -0.075, 5.969], [-8.014, -0.075, 5.969], [-13.302, -9.323, 6.035], [-5.995, -9.323, 6.035], [-5.995, 0.846, 6.035], [-5.995, -4.239, 6.035], [-11.787, -6.889, 6.818], [-4.48, -6.889, 6.818], [-11.787, -11.974, 6.818], [-4.48, -1.805, 6.818], [-9.81, -7.635, 7.251], [-9.81, -2.55, 7.251], [-9.81, -12.719, 7.251], [-2.503, -2.55, 7.251], [-6.332, -12.688, 7.267], [-6.332, -7.603, 7.267], [-6.332, 2.565, 7.267], [-6.332, -2.519, 7.267], [-8.114, -8.898, 7.598], [-8.114, -3.813, 7.598], [-8.114, -13.982, 7.598], [-8.114, 1.271, 7.598], [-10.989, -9.427, 7.717], [-10.989, -4.342, 7.717], [-3.681, 0.742, 7.717], [-3.681, -4.342, 7.717], [-8.056, -6.336, 7.718], [-8.056, -1.252, 7.718], [-8.056, -11.421, 7.718], [-0.748, -1.252, 7.718], [-13.272, -8.905, 9.092], [-5.965, -8.905, 9.092], [-5.965, 1.264, 9.092], [-5.965, -3.821, 9.092], [-10.411, -6.914, 9.13], [-10.411, -1.83, 9.13], [-10.411, -11.998, 9.13], [-3.103, -1.83, 9.13], [-5.863, -11.44, 9.201], [-5.863, -6.356, 9.201], [-5.863, 3.813, 9.201], [-5.863, -1.271, 9.201], [-7.686, -10.147, 9.422], [-7.686, -5.062, 9.422], [-0.378, 0.022, 9.422], [-7.686, 0.022, 9.422], [-11.505, -10.186, 9.591], [-11.505, -5.102, 9.591], [-4.197, -0.018, 9.591], [-4.197, -5.102, 9.591], [-9.514, -9.458, 10.001], [-9.514, -4.374, 10.001], [-2.206, 0.711, 10.001], [-2.206, -4.374, 10.001], [-8.006, -6.908, 10.47], [-7.999, -1.821, 10.48], [-7.998, -12.0, 10.46], [-7.995, 3.265, 10.485], [-13.332, -7.629, 10.887], [-6.02, -7.631, 10.882], [-6.029, 2.527, 10.889], [-6.027, -2.558, 10.883], [-9.831, -7.612, 11.045], [-9.832, -2.526, 11.048], [-9.824, -12.701, 11.031], [-2.518, -2.536, 11.045], [-11.679, -8.909, 11.253], [-4.367, -8.905, 11.263], [-4.361, 1.272, 11.246], [-4.353, -3.806, 11.254], [-7.122, -14.517, 11.337], [-7.143, -9.43, 11.331], [-7.1, 0.721, 11.334], [-7.115, -4.356, 11.322], [-11.546, -6.371, 11.365], [-4.236, -6.362, 11.364], [-11.537, -11.439, 11.372], [-4.228, -1.266, 11.373], [-9.564, -8.888, 12.796], [-9.482, -3.81, 12.73], [-2.246, 1.275, 12.776], [-2.156, -3.81, 12.732], [-6.534, -11.941, 12.754], [-6.525, -6.872, 12.742], [-6.457, 3.318, 12.761], [-6.469, -1.78, 12.755], [-9.394, -6.368, 12.862], [-9.386, -1.283, 12.875], [-9.397, -11.446, 12.817], [-2.09, -1.278, 12.86], [-11.223, -10.176, 13.112], [-11.198, -5.072, 13.174], [-3.91, -0.015, 13.117], [-3.876, -5.073, 13.177], [-7.725, -10.165, 13.191], [-7.701, -5.087, 13.191], [-0.394, -0.037, 13.188], [-7.686, -0.023, 13.212], [-12.99, -9.412, 13.701], [-5.735, -9.442, 13.666], [-5.682, 0.758, 13.686], [-5.724, -4.346, 13.636], [-11.523, -6.846, 14.376], [-4.214, -6.814, 14.378], [-11.481, -11.868, 14.374], [-4.198, -1.68, 14.409], [-9.482, -7.621, 14.542], [-9.518, -2.614, 14.525], [-9.488, -12.735, 14.484], [-2.205, -2.622, 14.52], [-6.15, -12.694, 14.575], [-6.123, -7.629, 14.561], [-6.117, 2.564, 14.614], [-6.117, -2.555, 14.586], [-7.861, -8.853, 14.737], [-7.84, -3.781, 14.757], [-7.852, -13.945, 14.7], [-7.815, 1.314, 14.751], [-10.548, -9.349, 15.107], [-10.597, -4.257, 14.934], [-3.295, 0.848, 15.065], [-3.306, -4.225, 14.931], [-7.749, -6.405, 14.94], [-7.683, -1.318, 14.934], [-7.832, -11.482, 14.923], [-7.704, 3.79, 14.914], [-9.819, -5.942, 17.445], [-13.341, -3.403, 17.66], [-14.068, -7.929, 17.74], [-15.852, -12.383, 17.602], [-16.533, -16.758, 17.592], [-17.756, -5.293, 17.076], [-18.766, -10.042, 17.022], [-20.114, -14.291, 17.5], [-10.762, -3.636, 19.221], [-14.544, -1.041, 19.109], [-15.132, -5.429, 19.03], [-16.308, -9.756, 19.016], [-17.566, -14.395, 19.188], [-11.312, -8.177, 19.027], [-12.806, -12.584, 18.091], [-21.17, -11.87, 18.992], [-8.056, -3.538, 21.441], [-11.709, -0.995, 21.441], [-12.623, -5.444, 21.441], [-13.536, -9.893, 21.441], [-14.45, -14.342, 21.441], [-16.277, -2.902, 21.441], [-17.19, -7.351, 21.441], [-18.104, -11.8, 21.441], [-9.882, -5.656, 23.054], [-13.536, -3.114, 23.054], [-14.45, -7.563, 23.054], [-15.363, -12.011, 23.054], [-16.277, -16.46, 23.054], [-18.104, -5.02, 23.054], [-19.017, -9.469, 23.054], [-19.93, -13.918, 23.054], [-10.796, -3.326, 25.452], [-14.45, -0.784, 25.452], [-15.363, -5.232, 25.452], [-16.277, -9.681, 25.452], [-17.19, -14.13, 25.452], [-11.709, -7.774, 25.452], [-12.623, -12.223, 25.452], [-20.844, -11.588, 25.452], [-8.056, -3.538, 27.065], [-11.709, -0.995, 27.065], [-12.623, -5.444, 27.065], [-13.536, -9.893, 27.065], [-14.45, -14.342, 27.065], [-16.277, -2.902, 27.065], [-17.19, -7.351, 27.065], [-18.104, -11.8, 27.065]]}, "run_times": ["search of a film's placings with PET-MAD (192 atoms): 168 s on 16 vCPUs (Intel Xeon).", "r²SCAN+rVV10 relaxation of a slab, 5 runs (48 to 192 atoms): 59 to 649 s each on 16 vCPUs (AMD EPYC).", "r²SCAN+rVV10 levels of a slab (192 atoms): 185 s on 16 vCPUs (AMD EPYC)."]}